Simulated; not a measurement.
{"material": "V(110) on VSi-ended V₃Si(001) (A15 structure)", "family": "metal films on silicides and a germanide", "design": {"metal": "V(110)", "substrate": "V3Si(001):VSi"}, "interface": "V(110) on VSi-ended V₃Si(001) (A15 structure)", "metal_structure": "bcc", "model": "A clean film on a clean face, at 0 K. It is strained to a common cell with at least six of its atoms to a layer, and never to a smaller one or a multiple of that, even where the two lattices match, so it usually meets the face at many different sites. The work of adhesion is the work to part them, or twice the metal's surface energy if that is less. The contact angle follows from it by the Young–Dupré equation.", "method": "r²SCAN+rVV10 with PAW at 450 eV, in the DFT code. The learned potential PET-MAD searched for the face's reconstruction and the film's placing, and DFT relaxed the lowest that it found, with the ceramic's lower half held and the film's outer layers rigid. There is no dipole correction. Each material's crystal and surface energy, and an insulator's band edges, were calculated once beforehand, and aren't among this design's timed runs.", "check_against_measurements": {"summary": "No measurement of wetting was found for these crystals, so the values are unchecked. On insulating oxides and halides, the same method's changes were 0.73 J/m² off, against 0.84 for predicting none.", "properties": {}}, "warnings": ["This face's ending names its highest atoms, or an ionic crystal's highest cation, which needn't make up its whole outer plane."], "caution": "Some of these results are doubtful; see the notes after them.", "work_of_adhesion_J_per_m2": 5.04, "work_to_part_J_per_m2": 5.04, "work_to_part_before_sides_relax_J_per_m2": 5.47, "work_to_part_by_PET_MAD_J_per_m2": 4.69, "given_back_as_sides_relax_J_per_m2": {"film": 0.25, "ceramic": 0.19}, "contact_angle_degrees": 44, "metal_surface_energy_J_per_m2": 2.92, "ceramic_surface_energy_mean_of_both_faces_J_per_m2": 2.97, "first_layer_above_highest_ceramic_atom_angstrom": 2.03, "first_layer_to_nearest_ceramic_atom": {"V–V": {"least_angstrom": 2.37, "mean_angstrom": 2.54, "film_atoms": 11, "film_atoms_near_the_least": 8, "near_means_within_angstrom": 0.35}, "V–Si": {"least_angstrom": 2.44, "mean_angstrom": 2.72, "film_atoms": 11, "film_atoms_near_the_least": 5, "near_means_within_angstrom": 0.35}}, "in_the_top_angstrom_of_a_cell_of_the_bare_face": "1 Si and 3 V", "area_angstrom2": 65.4, "film_principal_strains": [0.0034, -0.054], "angle_as_laid_between_film_shortest_in_plane_bond_and_face_shortest_repeat_degrees": 9.5, "k_mesh": [5, 2, 1], "crystals": ["V₃Si is indexed in Pm-3n, with a = 4.668 Å, as DFT relaxed it. It started from the Crystallography Open Database's entry 2300555, which PET-MAD relaxed first."], "structure_relaxed_by_PET_MAD": {"cell_angstrom": [[4.668, 0.0, 0.0], [0.0, 14.005, 0.0], [0.0, 0.0, 27.625]], "elements": ["V", "V", "V", "V", "V", "V", "Si", "Si", "Si", "V", "V", "V", "V", "V", "V", "V", "V", "V", "Si", "Si", "Si", "V", "V", "V", "V", "V", "V", "V", "V", "V", "Si", "Si", "Si", "V", "V", "V", "V", "V", "V", "V", "V", "V", "Si", "Si", "Si", "V", "V", "V", "V", "V", "V", "V", "V", "V", "V", "V", "V", "V", "V", "V", "V", "V", "V", "V", "V", "V", "V", "V", "V", "V", "V", "V", "V", "V", "V", "V", "V", "V", "V", "V", "V", "V", "V", "V", "V", "V", "V", "V", "V", "V", "V", "V"], "positions_angstrom": [[2.015, 10.567, 13.464], [2.622, 1.082, 13.453], [2.298, 5.849, 13.484], [2.669, 12.777, 13.461], [2.388, 3.495, 13.482], [2.066, 8.26, 13.452], [5.022, -0.13, 13.584], [4.677, 4.674, 13.605], [4.334, 9.47, 13.587], [4.676, 11.673, 12.418], [4.813, 2.287, 12.747], [4.546, 7.056, 12.736], [1.249, 0.008, 11.216], [1.167, 4.652, 11.281], [1.091, 9.344, 11.274], [3.589, -0.006, 11.277], [3.512, 4.688, 11.283], [3.432, 9.329, 11.218], [2.339, 11.672, 11.196], [2.389, 2.332, 11.244], [2.284, 7.007, 11.244], [0.005, 11.672, 10.078], [0.05, 2.335, 10.153], [-0.043, 7.004, 10.15], [2.334, 10.504, 8.934], [2.334, 1.167, 8.934], [2.334, 5.836, 8.934], [2.334, 12.838, 8.934], [2.334, 3.501, 8.934], [2.334, 8.17, 8.934], [0.0, 0.0, 8.934], [0.0, 4.668, 8.934], [0.0, 9.337, 8.934], [4.668, 11.671, 7.685], [4.668, 2.334, 7.685], [4.668, 7.002, 7.685], [1.12, 0.0, 6.643], [1.12, 4.669, 6.643], [1.12, 9.337, 6.643], [3.548, 14.005, 6.643], [3.548, 4.668, 6.643], [3.548, 9.336, 6.643], [2.334, 11.671, 6.595], [2.334, 2.334, 6.595], [2.334, 7.002, 6.595], [0.0, 11.671, 5.5], [0.0, 2.334, 5.5], [0.0, 7.002, 5.5], [6.164, 15.544, 15.569], [3.962, 14.268, 15.728], [6.62, 12.981, 15.719], [5.96, 18.064, 15.688], [3.764, 16.8, 15.522], [5.598, 20.566, 15.522], [3.402, 19.301, 15.689], [5.406, 23.102, 15.731], [7.866, 21.82, 15.571], [4.687, 25.689, 15.247], [7.423, 24.386, 15.716], [7.566, 14.879, 17.837], [5.477, 13.592, 17.801], [3.414, 12.303, 17.803], [7.226, 17.406, 17.827], [5.055, 16.137, 17.794], [6.814, 19.962, 17.827], [4.685, 18.684, 17.812], [6.477, 22.49, 17.837], [4.318, 21.232, 17.793], [5.962, 25.065, 17.801], [3.896, 23.779, 17.802], [6.384, 15.502, 20.021], [4.262, 14.229, 20.021], [6.809, 12.956, 20.021], [5.96, 18.048, 20.021], [3.838, 16.775, 20.021], [5.536, 20.595, 20.021], [3.414, 19.322, 20.021], [5.111, 23.141, 20.021], [7.658, 21.868, 20.021], [4.687, 25.688, 20.021], [7.233, 24.414, 20.021], [7.658, 14.866, 22.125], [5.536, 13.592, 22.125], [3.414, 12.319, 22.125], [7.233, 17.412, 22.125], [5.111, 16.139, 22.125], [6.809, 19.958, 22.125], [4.687, 18.685, 22.125], [6.384, 22.505, 22.125], [4.262, 21.232, 22.125], [5.96, 25.051, 22.125], [3.838, 23.778, 22.125]]}, "structure_relaxed_by_DFT": {"cell_angstrom": [[4.668, 0.0, 0.0], [0.0, 14.005, 0.0], [0.0, 0.0, 27.625]], "elements": ["V", "V", "V", "V", "V", "V", "Si", "Si", "Si", "V", "V", "V", "V", "V", "V", "V", "V", "V", "Si", "Si", "Si", "V", "V", "V", "V", "V", "V", "V", "V", "V", "Si", "Si", "Si", "V", "V", "V", "V", "V", "V", "V", "V", "V", "Si", "Si", "Si", "V", "V", "V", "V", "V", "V", "V", "V", "V", "V", "V", "V", "V", "V", "V", "V", "V", "V", "V", "V", "V", "V", "V", "V", "V", "V", "V", "V", "V", "V", "V", "V", "V", "V", "V", "V", "V", "V", "V", "V", "V", "V", "V", "V", "V", "V", "V"], "positions_angstrom": [[2.066, 10.567, 13.452], [2.566, 1.091, 13.473], [2.277, 5.867, 13.503], [2.611, 12.776, 13.453], [2.4, 3.475, 13.503], [2.111, 8.248, 13.472], [4.967, -0.127, 13.548], [4.673, 4.671, 13.574], [4.379, 9.466, 13.549], [4.672, 11.672, 12.41], [4.787, 2.287, 12.716], [4.558, 7.052, 12.711], [1.238, 0.008, 11.222], [1.171, 4.648, 11.28], [1.108, 9.328, 11.268], [3.565, 0.011, 11.267], [3.501, 4.691, 11.28], [3.434, 9.33, 11.223], [2.336, 11.672, 11.179], [2.378, 2.334, 11.227], [2.292, 7.005, 11.226], [0.002, 11.671, 10.075], [0.039, 2.339, 10.137], [-0.038, 6.999, 10.136], [2.334, 10.504, 8.934], [2.334, 1.167, 8.934], [2.334, 5.836, 8.934], [2.334, 12.838, 8.934], [2.334, 3.501, 8.934], [2.334, 8.17, 8.934], [0.0, 0.0, 8.934], [0.0, 4.668, 8.934], [0.0, 9.337, 8.934], [4.668, 11.671, 7.685], [4.668, 2.334, 7.685], [4.668, 7.002, 7.685], [1.12, 0.0, 6.643], [1.12, 4.669, 6.643], [1.12, 9.337, 6.643], [3.548, 14.005, 6.643], [3.548, 4.668, 6.643], [3.548, 9.336, 6.643], [2.334, 11.671, 6.595], [2.334, 2.334, 6.595], [2.334, 7.002, 6.595], [0.0, 11.671, 5.5], [0.0, 2.334, 5.5], [0.0, 7.002, 5.5], [6.13, 15.559, 15.569], [3.916, 14.274, 15.718], [6.593, 12.976, 15.717], [5.956, 18.083, 15.69], [3.744, 16.802, 15.517], [5.609, 20.558, 15.518], [3.396, 19.279, 15.689], [5.439, 23.088, 15.719], [7.894, 21.803, 15.568], [4.678, 25.682, 15.222], [7.43, 24.386, 15.716], [7.551, 14.865, 17.827], [5.458, 13.599, 17.796], [3.396, 12.299, 17.794], [7.216, 17.412, 17.813], [5.047, 16.135, 17.757], [6.812, 19.95, 17.813], [4.679, 18.682, 17.806], [6.478, 22.498, 17.827], [4.312, 21.228, 17.757], [5.964, 25.063, 17.793], [3.902, 23.763, 17.796], [6.379, 15.499, 19.958], [4.257, 14.225, 19.958], [6.804, 12.952, 19.958], [5.955, 18.045, 19.958], [3.833, 16.772, 19.958], [5.53, 20.591, 19.958], [3.408, 19.318, 19.958], [5.106, 23.138, 19.958], [7.652, 21.865, 19.958], [4.682, 25.684, 19.958], [7.228, 24.411, 19.958], [7.652, 14.862, 22.062], [5.53, 13.589, 22.062], [3.408, 12.316, 22.062], [7.228, 17.408, 22.062], [5.106, 16.135, 22.062], [6.804, 19.955, 22.062], [4.682, 18.682, 22.062], [6.379, 22.501, 22.062], [4.257, 21.228, 22.062], [5.955, 25.048, 22.062], [3.833, 23.774, 22.062]]}, "notes_on_the_results": {"known_limit": "The work to part is the strained film's, while the metal's surface energy is the unstrained one. The contact angle, the cap on the work of adhesion and any interface energy therefore mix the two, and may be biased where the strain changes the film's area by over 5%, as it does in this cell. The size of that bias wasn't calculated. "}, "run_times": ["search of a film's placings with PET-MAD (92 atoms): 60 s on 16 vCPUs (AMD EPYC).", "r²SCAN+rVV10 relaxation of a slab, 5 runs (44 to 92 atoms): 49 to 394 s each on 16 vCPUs (AMD EPYC, Intel Xeon)."]}